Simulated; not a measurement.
{"formula": "Gd3NbO7", "space_group": "Cmcm", "property": "Raman spectrum", "method": {"name": "harmonic modes at Γ, from force constants by displacements in r²SCAN, and Raman tensors by perturbation theory in PBEsol, with Placzek's formula for a powder's areas at 532 nm and 300 K, off resonance", "program": "The DFT code, with our own scripts for the modes, their symmetries and their areas", "known_error": "In our tests on 11 magnets with a gap, ten of them with a U, half of 62 measured Raman lines were met within 1.2%, and nine in ten within 3.8%; none of those crystals had an imaginary mode at Γ."}, "notes": ["Strongest means of largest area. Widths aren't calculated, and a narrow line may stand taller.", "At third order the DFT code takes a magnet only in a GGA without a U, whose gap is usually far too narrow, and the response may then be several times too large. So the lines' areas, the permittivity and any longitudinal frequency are unsettled, and nothing that rests on them counts as a value.", "Only a few kinds of bond are examined in naming a mode's motion, so it may also stretch others.", "The magnetic order has less symmetry than the atoms, and the modes are averaged over its domains, so any splitting that it causes is left out.", "Scattering by magnons is left out.", "The remaining notes are on the crystal's structure and ground state.", "In a wide-gap oxide of Ti, V, Nb, Ta, Mo or W, the gap in r²SCAN is typically 0 to 15% below the measured edge of absorption, by our tests.", "r²SCAN can choose the wrong magnetic order, or give one to a crystal that really has none."], "caution": "Some of these results are doubtful; see the notes after them.", "structure": {"cell": {"a": 7.479, "b": 10.616, "c": 7.562}, "sites": [["Gd", "4a", 0, 0, 0], ["Gd", "8g", 0.2325, 0.2678, 0.25], ["Nb", "4b", 0, 0.5, 0], ["O", "4c", 0, 0.1365, 0.25], ["O", "4c", 0, 0.436, 0.25], ["O", "4c", 0, 0.871, 0.25], ["O", "16h", 0.1952, 0.3765, 0.5315]], "relaxed_in": "r²SCAN", "starting_structure": "a calculated one from the Materials Project"}, "values": {"lines_allowed_by_symmetry": 27, "strongest_line_cm-1": null, "strongest_line_percent_of_area": null, "strongest_line_efficiency_1e-9_per_cm_per_sr": null, "total_efficiency_1e-9_per_cm_per_sr": null, "lines": [{"frequency_cm-1": 96, "symmetry": "B1g", "area_percent_of_strongest": null, "kinetic_energy_and_motion": "Gd 95%"}, {"frequency_cm-1": 121, "symmetry": "B1g", "area_percent_of_strongest": null, "kinetic_energy_and_motion": "Gd 91%"}, {"frequency_cm-1": 128, "symmetry": "Ag", "area_percent_of_strongest": null, "kinetic_energy_and_motion": "Gd 98%"}, {"frequency_cm-1": 134, "symmetry": "B2g", "area_percent_of_strongest": null, "kinetic_energy_and_motion": "Gd 64%, O 36%"}, {"frequency_cm-1": 171, "symmetry": "B3g", "area_percent_of_strongest": null, "kinetic_energy_and_motion": "Gd 97%"}, {"frequency_cm-1": 177, "symmetry": "B1g", "area_percent_of_strongest": null, "kinetic_energy_and_motion": "O 90%"}, {"frequency_cm-1": 180, "symmetry": "B2g", "area_percent_of_strongest": null, "kinetic_energy_and_motion": "O 65%, Gd 35%"}, {"frequency_cm-1": 182, "symmetry": "Ag", "area_percent_of_strongest": null, "kinetic_energy_and_motion": "Gd 91%"}, {"frequency_cm-1": 241, "symmetry": "B1g", "area_percent_of_strongest": null, "kinetic_energy_and_motion": "O 100%"}, {"frequency_cm-1": 277, "symmetry": "Ag", "area_percent_of_strongest": null, "kinetic_energy_and_motion": "O 100%"}, {"frequency_cm-1": 311, "symmetry": "B3g", "area_percent_of_strongest": null, "kinetic_energy_and_motion": "O 99%"}, {"frequency_cm-1": 320, "symmetry": "Ag", "area_percent_of_strongest": null, "kinetic_energy_and_motion": "O 90%"}, {"frequency_cm-1": 345, "symmetry": "B3g", "area_percent_of_strongest": null, "kinetic_energy_and_motion": "O 100%"}, {"frequency_cm-1": 372, "symmetry": "B2g", "area_percent_of_strongest": null, "kinetic_energy_and_motion": "O 99%"}, {"frequency_cm-1": 383, "symmetry": "Ag", "area_percent_of_strongest": null, "kinetic_energy_and_motion": "O 100%"}, {"frequency_cm-1": 383, "symmetry": "B3g", "area_percent_of_strongest": null, "kinetic_energy_and_motion": "O 100%"}, {"frequency_cm-1": 399, "symmetry": "B1g", "area_percent_of_strongest": null, "kinetic_energy_and_motion": "O 97%"}, {"frequency_cm-1": 423, "symmetry": "Ag", "area_percent_of_strongest": null, "kinetic_energy_and_motion": "O 100%"}, {"frequency_cm-1": 463, "symmetry": "B1g", "area_percent_of_strongest": null, "kinetic_energy_and_motion": "O 100%"}, {"frequency_cm-1": 469, "symmetry": "B3g", "area_percent_of_strongest": null, "kinetic_energy_and_motion": "O 99%"}, {"frequency_cm-1": 482, "symmetry": "B1g", "area_percent_of_strongest": null, "kinetic_energy_and_motion": "O 100%"}, {"frequency_cm-1": 530, "symmetry": "Ag", "area_percent_of_strongest": null, "kinetic_energy_and_motion": "O 100%"}, {"frequency_cm-1": 581, "symmetry": "B2g", "area_percent_of_strongest": null, "kinetic_energy_and_motion": "O 100%; stretches Nb–O"}, {"frequency_cm-1": 615, "symmetry": "B3g", "area_percent_of_strongest": null, "kinetic_energy_and_motion": "O 100%; stretches Nb–O"}, {"frequency_cm-1": 663, "symmetry": "B1g", "area_percent_of_strongest": null, "kinetic_energy_and_motion": "O 100%; stretches Nb–O"}, {"frequency_cm-1": 746, "symmetry": "Ag", "area_percent_of_strongest": null, "kinetic_energy_and_motion": "O 100%; stretches Nb–O"}, {"frequency_cm-1": 832, "symmetry": "B3g", "area_percent_of_strongest": null, "kinetic_energy_and_motion": "O 100%; stretches Nb–O"}], "optical_modes_by_where_symmetry_allows_them": {"Raman": "8Ag + 8B1g + 4B2g + 7B3g", "infrared": "10B1u + 11B2u + 9B3u", "neither Raman nor infrared": "6Au"}, "mean_electronic_permittivity_in_PBEsol": null}, "ground_state": {"method": "r²SCAN", "program": "dft", "energy_above_hull_meV_per_atom": 0, "magnetic_order": "antiferromagnetic", "kind_of_order_is_decided_in_this_method": false}, "notes_on_the_results": {"notes": ["By the unsettled areas, the line of largest area, at 746 cm⁻¹ and of symmetry Ag, has an efficiency of 387 × 10⁻⁹ per cm and steradian, and 27% of the area of all the lines. Together, they have 1428 × 10⁻⁹ per cm and steradian.", "In the vibration at 746 cm⁻¹, with the largest move of an atom taken as 0.1 Å, the first-order changes of length include +0.01 to +0.10 Å for Nb–O (1.98 to 2.01 Å long, and changing most at 1.98) and −0.08 to 0.00 Å for Gd–O (2.23 to 2.64 Å long, and changing most at 2.32).", "With a least direct gap of only 2.90 eV in PBEsol, the Raman strengths are rough, and in our test a gap of 1.2 eV gave ZnO the wrong strongest line. They grow fast as a gap narrows, so any error in the gap shows in them, and a laser of 2.33 eV that is near the real gap, or above it, gives other strengths, by resonance.", "An imaginary frequency means that in r²SCAN the crystal would distort along that vibration. Moving the atoms along the vibration at 58i cm⁻¹ would lower the space group to C222_1.", "An imaginary mode, Au at 58i cm⁻¹, isn't Raman-active, and so isn't among the lines.", "Its harmonic spectrum, by frozen waves, has a mode of 58i cm⁻¹ at Γ, so the crystal may distort at 0 K, and all of this is for the undistorted structure.", "The remaining notes are on the crystal's structure and ground state.", "The magnetic order is undecided, since the lowest states are too close to rank with confidence.", "The gap depends on the order: in r²SCAN and on the same k-points, another state, with a net moment of 7.0 μB per formula unit, has a gap that is 0.19 eV narrower."]}, "run_times": {"this_property": ["r²SCAN finite-difference Γ-point phonons with their ground state (22 atoms, 36 k-points, spin-polarised): 2.0 min on one H100 GPU.", "PBEsol single point (22 atoms, 36 k-points, spin-polarised): 26 s on 4 vCPUs (AMD EPYC).", "PBEsol single point (22 atoms, 128 k-points, spin-polarised): 24 s on 16 vCPUs (AMD EPYC).", "PBEsol DFPT Raman tensors and χ⁽²⁾ with their ground state (22 atoms, 48 k-points, 144-point k-mesh for the field's response in a reduced basis, spin-polarised): 52 min on 16 vCPUs (AMD EPYC).", "PBEsol single point with band energies, 2 runs (22 atoms, 128 k-points, spin-polarised): 44 s (bands at 32 k-points) and 49 s (bands at 74 k-points) on 16 vCPUs (AMD EPYC).", "Together these used 14 vCPU-hours and 2.0 min of an H100."]}}